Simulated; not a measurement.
{"formula": "GeAsSe", "space_group": "C2/m", "property": "point defect", "of": {"defect": "S on Se's site"}, "method": {"name": "r²SCAN+rVV10 supercell at one k-point, searched from several starting structures in PBEsol, corrected for its size, and set against HSE06's band edges", "program": "VASP 6.6.1, with our DFT code for the band edges and the permittivity, and pydefect 0.10.1 for the correction", "known_error": "This sort of defect wasn't checked systematically, but donors' levels deeper than 0.1 eV were 0.4 eV from measured ones on average, and anion vacancies' 0.6 eV; formation energies were 0.5 eV off for Schottky and Frenkel pairs, nearly all in halides, and a like calculation of neutral oxygen vacancies was 0.8 eV off."}, "notes": ["Charges from +2 to −2 were calculated, in a supercell of 48 atoms whose images lie 10.2 Å apart. There, at one mean-value k-point, away from Γ, VASP relaxed twelve defect structures with PBEsol, and then, with r²SCAN+rVV10, the best at each charge that the defect held. A relaxation stops, often at its first step in the second functional, once it is predicted to gain under 4 meV more in the first or 8 meV in the second, and that gain is counted. One that runs out of steps may have up to 50 meV left. The size correction (after Kumagai and Oba) uses a static permittivity of 8.3 to 14.9 by axis.", "An electron that might trap itself beside it wasn't sought. Only the nearest neighbours are listed, so longer bonds may be left out."], "caution": "Some of these results are doubtful; see the notes after them.", "values": {"host_band_gap_eV": 1.08, "stable_charges": [0], "transition_levels": [], "formation_energy_with_fermi_level_at_valence_band_top_eV": {"0": 0.1}, "formation_energy_with_fermi_level_in_mid_gap_eV": 0.1, "growth_for_these_energies": {"favours_the_defect": "most", "chemical_potentials_from_elements_at_0_K_eV": {"S": -0.58, "Se": -0.36}, "in_equilibrium_with": ["the phases into which the crystal would decompose, in its place", "solid GeAsS (structure by analogy)"]}}, "structure": {"cell": {"a": 11.511, "b": 3.84, "c": 6.773, "beta": 93.78}, "sites": [["Ge", "4i", 0.0514, 0, 0.2916], ["As", "4i", 0.4003, 0, 0.9192], ["Se", "4i", 0.1454, 0, 0.6151]], "relaxed_in": "r²SCAN+rVV10", "starting_structure": "a calculated one from the Alexandria database"}, "ground_state": {"method": "r²SCAN+rVV10", "program": "our DFT code", "energy_above_hull_meV_per_atom": 59, "magnetic_order": "none"}, "notes_on_the_results": {"notes": ["Aligned by the mean electrostatic potential, HSE06's valence-band top lies 0.22 eV below r²SCAN+rVV10's, and its conduction-band bottom 0.20 eV above r²SCAN+rVV10's, whose gap is 0.66 eV with the supercell's settings. Unless it is said below, a deep level stays put while those edges move, so its depth changes by that edge's shift.", "The defect is neutral at every Fermi level, with no level in the gap.", "At a charge of 0, it has 2 Ge at 2.25 Å, where Se had 2 Ge at 2.38 Å.", "These energies put the crystal 36 meV per atom above its competing phases of other formulas, so it is taken as level with them, which narrows the chemical potentials' range or fixes them.", "The remaining notes are on the crystal's structure and ground state.", "The crystal lies 59 meV per atom above another structure of this formula, a measured one (COD 1524563) in space group Pnna.", "At its size, the gap in r²SCAN+rVV10 is typically 20 to 40% too narrow, by our tests, and can be under half the real one."]}, "run_times": {"this_property": ["Our DFT code, r²SCAN single point, 2 runs (6 atoms): 5 s (60 k-points) and 12 s (288 k-points) on 4 vCPUs (AMD EPYC).", "Our DFT code, r²SCAN single point with band energies (6 atoms, 162 k-points, bands at 235 k-points): 8 s on 16 vCPUs (AMD EPYC).", "Our DFT code, r²SCAN single point with band energies, 3 runs (6 atoms): from 8 s (162 k-points, bands at 15 k-points) to 12 s (162 k-points, bands at 50 k-points) on 4 vCPUs (AMD EPYC), summing to 30 s.", "Our DFT code, HSE06 single point with band energies (6 atoms, 108 k-points, bands at 6 k-points): 99 s on 16 vCPUs (AMD EPYC).", "Our DFT code, r²SCAN DFPT Γ-point phonons, permittivity and Born charges with their ground state (6 atoms, 288 k-points, further k-points of its own for the field's response): 87 s on 16 vCPUs (AMD EPYC).", "pydefect, finite-size charge corrections, 11 runs: 2 to 3 s each on 4 vCPUs (AMD EPYC), summing to 31 s.", "Its runs, timed or not, include those on the perfect crystal, and any on an element, but not those behind its hull of competing phases."]}}